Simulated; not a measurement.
{"material": "amorphous Pr₀.₈Hf₀.₂O₁.₆ on 4H-SiC", "family": "amorphous insulators on GaN and silicon carbide", "design": {"channel": "4H-SiC", "host": "Pr", "guest": "Hf", "share": 0.2, "nitrogen": 0}, "what": "one periodic stack of partly crystallised Pr₀.₈Hf₀.₂O₁.₆ and 4H-SiC(0001), with two interfaces", "formula": "Hf7Pr28C120H24O68Si120", "method": "Quenched from the melt with the learned potential PET-MAD, and partly relaxed in r²SCAN (our DFT code) with the channel's inner planes held. The barriers use this stack's line-up, HSE06 edges for the channel, and dielectric-dependent PBE0 edges for the vibrating glass. The channel is two mirrored halves, whose backs are capped with hydrogen and face each other across a gap.", "check_against_measurements": {"summary": "Barriers for holes were compared with 18 photoemission values from three groups, mostly of simple oxides on GaN. A change of insulator within one group's values was 0.63 eV off, against 1.03 eV for predicting no change, but among the metal oxides alone it was hardly better than predicting no change. Barriers for electrons failed the same check (1.6 eV off, no better than no change), and oxynitrides, the interface's own dipole and the other properties are unchecked.", "properties": {"barrier for holes": {"bar": "missed, with an error in a change of 0.63 eV, where 0.5 was allowed and predicting no change gives 1.03", "least_change_taken_as_resolved": "0.65 eV"}}, "failed": {"barrier for electrons": "an error in a change of 1.63 eV, against a bar of 0.50 and 1.60 for predicting no change"}}, "known_limit": "Against 12 measured cases on GaN and SiC, ten of this method's conduction edges were within about 0.8 eV, as often high as low. MgO's was about 3 eV too low, and that of an oxide of Al and Ti 1.5 eV too high. So a change in the barrier for electrons between insulators was no better than predicting none. Where our DFT code holds a lanthanide's 4f shell in the core, it uses pslibrary's PAW files with an added f projector. That projector was set by agreement with VASP, so a repeat in VASP isn't wholly independent.", "caveats": ["The learned potential treated Pr as La. DFT has Pr with its 4f shell in the core, so the edges leave out any 4f levels.", "By our own rule, a cell is partly crystallised if its cations' strongest Bragg peak is over half a perfect crystal's. Glassy ones have 0.15 to 0.4 of it, and some lie between.", "The hybrid's gaps of these glasses can miss those of real films by about 2 eV either way. Silica's is 9.9 eV against a measured 8.9 (Afanas'ev and Stesmans, 2000), and MgO's barriers on GaN are 2.3 eV for holes and 0.1 for electrons, against a measured 1.2 and 2.8 (Supardan and colleagues, 2019)."], "caution": "Some of these results are doubtful; see the notes after them.", "quench_ps": 14.1, "partly_crystallised": true, "strongest_bragg_peak_of_the_cations": 0.728, "barriers_ev": {"electrons": 0.316, "holes": 1.787}, "r2scan_gap_at_one_k_point_ev": 1.515, "largest_force_left_ev_angstrom": 0.488, "structure_from_learned_potential": {"lattice_angstrom": [[9.228, 5.328, 0.0], [-9.228, 5.328, 0.0], [0.0, 0.0, 45.878]], "sites_fractional": [["Si", 0.0008, 0.5026, 0.5941], ["Si", 0.17, 0.843, 0.5976], ["Si", 0.9991, 0.0048, 0.6], ["Si", 0.165, 0.3357, 0.5996], ["Si", 0.3339, 0.672, 0.5985], ["Si", 0.3402, 0.1767, 0.5976], ["Si", 0.5038, 0.5031, 0.5994], ["Si", 0.6658, 0.8383, 0.5982], ["Si", 0.4993, 0.0048, 0.5959], ["Si", 0.67, 0.3367, 0.5968], ["Si", 0.839, 0.6706, 0.5979], ["Si", 0.8307, 0.1687, 0.5971], ["C", 0.1687, 0.6732, 0.5837], ["C", 0.3338, 0.0068, 0.583], ["C", 0.1674, 0.1704, 0.5851], ["C", 0.3343, 0.5025, 0.5856], ["C", 0.4993, 0.8357, 0.5833], ["C", 0.5044, 0.34, 0.5832], ["C", 0.6691, 0.6704, 0.585], ["C", 0.834, 0.0029, 0.584], ["C", 0.6674, 0.1701, 0.5827], ["C", 0.8349, 0.5036, 0.5827], ["C", 0.0018, 0.8397, 0.5842], ["C", 0.0008, 0.335, 0.5834], ["Si", 0.1669, 0.6677, 0.5424], ["Si", 0.333, 0.0012, 0.5424], ["Si", 0.1664, 0.1671, 0.5434], ["Si", 0.3336, 0.5001, 0.5435], ["Si", 0.4998, 0.8333, 0.5426], ["Si", 0.5006, 0.3346, 0.5425], ["Si", 0.6668, 0.6671, 0.5433], ["Si", 0.8335, 0.0001, 0.5429], ["Si", 0.6667, 0.1671, 0.5422], ["Si", 0.8336, 0.5006, 0.542], ["Si", 0.0002, 0.835, 0.543], ["Si", 0.0003, 0.3334, 0.5424], ["C", 0.1667, 0.5, 0.5288], ["C", 0.3333, 0.8333, 0.5288], ["C", 0.1667, 1.0, 0.5288], ["C", 0.3333, 0.3333, 0.5288], ["C", 0.5, 0.6667, 0.5288], ["C", 0.5, 0.1667, 0.5288], ["C", 0.6667, 0.5, 0.5288], ["C", 0.8333, 0.8333, 0.5288], ["C", 0.6667, 1.0, 0.5288], ["C", 0.8333, 0.3333, 0.5288], ["C", 0.0, 0.6667, 0.5288], ["C", 0.0, 0.1667, 0.5288], ["Si", 0.1667, 0.5, 0.4876], ["Si", 0.3333, 0.8333, 0.4876], ["Si", 0.1667, 1.0, 0.4876], ["Si", 0.3333, 0.3333, 0.4876], ["Si", 0.5, 0.6667, 0.4876], ["Si", 0.5, 0.1667, 0.4876], ["Si", 0.6667, 0.5, 0.4876], ["Si", 0.8333, 0.8333, 0.4876], ["Si", 0.6667, 1.0, 0.4876], ["Si", 0.8333, 0.3333, 0.4876], ["Si", 0.0, 0.6667, 0.4876], ["Si", 0.0, 0.1667, 0.4876], ["C", 0.1667, 0.6667, 0.4738], ["C", 0.3333, 0.0, 0.4738], ["C", 0.1667, 0.1667, 0.4738], ["C", 0.3333, 0.5, 0.4738], ["C", 0.5, 0.8333, 0.4738], ["C", 0.5, 0.3333, 0.4738], ["C", 0.6667, 0.6667, 0.4738], ["C", 0.8333, 0.0, 0.4738], ["C", 0.6667, 0.1667, 0.4738], ["C", 0.8333, 0.5, 0.4738], ["C", 0.0, 0.8333, 0.4738], ["C", 0.0, 0.3333, 0.4738], ["Si", 0.1667, 0.6667, 0.4327], ["Si", 0.3333, 0.0, 0.4327], ["Si", 0.1667, 0.1667, 0.4327], ["Si", 0.3333, 0.5, 0.4327], ["Si", 0.5, 0.8333, 0.4327], ["Si", 0.5, 0.3333, 0.4327], ["Si", 0.6667, 0.6667, 0.4327], ["Si", 0.8333, 0.0, 0.4327], ["Si", 0.6667, 0.1667, 0.4327], ["Si", 0.8333, 0.5, 0.4327], ["Si", 0.0, 0.8333, 0.4327], ["Si", 0.0, 0.3333, 0.4327], ["C", 1.0, 0.5, 0.4191], ["C", 0.1667, 0.8333, 0.4191], ["C", 0.0, 0.0, 0.4191], ["C", 0.1667, 0.3333, 0.4191], ["C", 0.3333, 0.6667, 0.4191], ["C", 0.3333, 0.1667, 0.4191], ["C", 0.5, 0.5, 0.4191], ["C", 0.6667, 0.8333, 0.4191], ["C", 0.5, 1.0, 0.4191], ["C", 0.6667, 0.3333, 0.4191], ["C", 0.8333, 0.6667, 0.4191], ["C", 0.8333, 0.1667, 0.4191], ["Si", 1.0, 0.5, 0.3778], ["Si", 0.1667, 0.8333, 0.3778], ["Si", 0.0, 0.0, 0.3778], ["Si", 0.1667, 0.3333, 0.3778], ["Si", 0.3333, 0.6667, 0.3778], ["Si", 0.3333, 0.1667, 0.3778], ["Si", 0.5, 0.5, 0.3778], ["Si", 0.6667, 0.8333, 0.3778], ["Si", 0.5, 1.0, 0.3778], ["Si", 0.6667, 0.3333, 0.3778], ["Si", 0.8333, 0.6667, 0.3778], ["Si", 0.8333, 0.1667, 0.3778], ["C", 0.1667, 0.6667, 0.3641], ["C", 0.3333, 0.0, 0.3641], ["C", 0.1667, 0.1667, 0.3641], ["C", 0.3333, 0.5, 0.3641], ["C", 0.5, 0.8333, 0.3641], ["C", 0.5, 0.3333, 0.3641], ["C", 0.6667, 0.6667, 0.3641], ["C", 0.8333, 0.0, 0.3641], ["C", 0.6667, 0.1667, 0.3641], ["C", 0.8333, 0.5, 0.3641], ["C", 0.0, 0.8333, 0.3641], ["C", 0.0, 0.3333, 0.3641], ["H", 0.1667, 0.6667, 0.3407], ["H", 0.3333, 0.0, 0.3407], ["H", 0.1667, 0.1667, 0.3407], ["H", 0.3333, 0.5, 0.3407], ["H", 0.5, 0.8333, 0.3407], ["H", 0.5, 0.3333, 0.3407], ["H", 0.6667, 0.6667, 0.3407], ["H", 0.8333, 0.0, 0.3407], ["H", 0.6667, 0.1667, 0.3407], ["H", 0.8333, 0.5, 0.3407], ["H", 0.0, 0.8333, 0.3407], ["H", 0.0, 0.3333, 0.3407], ["Si", 0.9932, 0.4931, 0.9993], ["Si", 0.16, 0.8247, 0.9987], ["Si", 0.9935, 0.9889, 0.9991], ["Si", 0.167, 0.3326, 0.9979], ["Si", 0.3351, 0.6669, 0.0004], ["Si", 0.3282, 0.162, 0.9977], ["Si", 0.4998, 0.507, 0.0009], ["Si", 0.6672, 0.8335, 0.0036], ["Si", 0.5045, 0.0003, 0.9977], ["Si", 0.6627, 0.3343, 0.9989], ["Si", 0.8291, 0.6627, 0.0002], ["Si", 0.8386, 0.1658, 0.9997], ["C", 0.164, 0.662, 0.013], ["C", 0.3323, 0.9958, 0.0114], ["C", 0.1621, 0.1619, 0.0121], ["C", 0.3309, 0.4989, 0.014], ["C", 0.4996, 0.8347, 0.0142], ["C", 0.4951, 0.3327, 0.0127], ["C", 0.6674, 0.667, 0.0153], ["C", 0.8343, 0.9992, 0.0145], ["C", 0.6684, 0.1677, 0.0123], ["C", 0.8294, 0.4971, 0.0137], ["C", 0.9977, 0.8278, 0.014], ["C", 0.0017, 0.3321, 0.0137], ["Si", 0.166, 0.6658, 0.0544], ["Si", 0.3332, 0.9992, 0.0537], ["Si", 0.1659, 0.166, 0.0539], ["Si", 0.3322, 0.4992, 0.0548], ["Si", 0.5002, 0.834, 0.0552], ["Si", 0.4988, 0.3329, 0.0542], ["Si", 0.667, 0.6669, 0.0557], ["Si", 0.8337, 0.0001, 0.0553], ["Si", 0.6669, 0.167, 0.0541], ["Si", 0.8326, 0.4993, 0.0547], ["Si", 1.0, 0.8325, 0.0548], ["Si", 0.0007, 0.3333, 0.0545], ["C", 0.1667, 0.5, 0.0685], ["C", 0.3333, 0.8333, 0.0685], ["C", 0.1667, 1.0, 0.0685], ["C", 0.3333, 0.3333, 0.0685], ["C", 0.5, 0.6667, 0.0685], ["C", 0.5, 0.1667, 0.0685], ["C", 0.6667, 0.5, 0.0685], ["C", 0.8333, 0.8333, 0.0685], ["C", 0.6667, 1.0, 0.0685], ["C", 0.8333, 0.3333, 0.0685], ["C", 0.0, 0.6667, 0.0685], ["C", 0.0, 0.1667, 0.0685], ["Si", 0.1667, 0.5, 0.1098], ["Si", 0.3333, 0.8333, 0.1098], ["Si", 0.1667, 1.0, 0.1098], ["Si", 0.3333, 0.3333, 0.1098], ["Si", 0.5, 0.6667, 0.1098], ["Si", 0.5, 0.1667, 0.1098], ["Si", 0.6667, 0.5, 0.1098], ["Si", 0.8333, 0.8333, 0.1098], ["Si", 0.6667, 1.0, 0.1098], ["Si", 0.8333, 0.3333, 0.1098], ["Si", 0.0, 0.6667, 0.1098], ["Si", 0.0, 0.1667, 0.1098], ["C", 0.1667, 0.6667, 0.1235], ["C", 0.3333, 0.0, 0.1235], ["C", 0.1667, 0.1667, 0.1235], ["C", 0.3333, 0.5, 0.1235], ["C", 0.5, 0.8333, 0.1235], ["C", 0.5, 0.3333, 0.1235], ["C", 0.6667, 0.6667, 0.1235], ["C", 0.8333, 0.0, 0.1235], ["C", 0.6667, 0.1667, 0.1235], ["C", 0.8333, 0.5, 0.1235], ["C", 0.0, 0.8333, 0.1235], ["C", 0.0, 0.3333, 0.1235], ["Si", 0.1667, 0.6667, 0.1647], ["Si", 0.3333, 0.0, 0.1647], ["Si", 0.1667, 0.1667, 0.1647], ["Si", 0.3333, 0.5, 0.1647], ["Si", 0.5, 0.8333, 0.1647], ["Si", 0.5, 0.3333, 0.1647], ["Si", 0.6667, 0.6667, 0.1647], ["Si", 0.8333, 0.0, 0.1647], ["Si", 0.6667, 0.1667, 0.1647], ["Si", 0.8333, 0.5, 0.1647], ["Si", 0.0, 0.8333, 0.1647], ["Si", 0.0, 0.3333, 0.1647], ["C", 1.0, 0.5, 0.1782], ["C", 0.1667, 0.8333, 0.1782], ["C", 0.0, 0.0, 0.1782], ["C", 0.1667, 0.3333, 0.1782], ["C", 0.3333, 0.6667, 0.1782], ["C", 0.3333, 0.1667, 0.1782], ["C", 0.5, 0.5, 0.1782], ["C", 0.6667, 0.8333, 0.1782], ["C", 0.5, 1.0, 0.1782], ["C", 0.6667, 0.3333, 0.1782], ["C", 0.8333, 0.6667, 0.1782], ["C", 0.8333, 0.1667, 0.1782], ["Si", 1.0, 0.5, 0.2195], ["Si", 0.1667, 0.8333, 0.2195], ["Si", 0.0, 0.0, 0.2195], ["Si", 0.1667, 0.3333, 0.2195], ["Si", 0.3333, 0.6667, 0.2195], ["Si", 0.3333, 0.1667, 0.2195], ["Si", 0.5, 0.5, 0.2195], ["Si", 0.6667, 0.8333, 0.2195], ["Si", 0.5, 1.0, 0.2195], ["Si", 0.6667, 0.3333, 0.2195], ["Si", 0.8333, 0.6667, 0.2195], ["Si", 0.8333, 0.1667, 0.2195], ["C", 0.1667, 0.6667, 0.2333], ["C", 0.3333, 0.0, 0.2333], ["C", 0.1667, 0.1667, 0.2333], ["C", 0.3333, 0.5, 0.2333], ["C", 0.5, 0.8333, 0.2333], ["C", 0.5, 0.3333, 0.2333], ["C", 0.6667, 0.6667, 0.2333], ["C", 0.8333, 0.0, 0.2333], ["C", 0.6667, 0.1667, 0.2333], ["C", 0.8333, 0.5, 0.2333], ["C", 0.0, 0.8333, 0.2333], ["C", 0.0, 0.3333, 0.2333], ["H", 0.1667, 0.6667, 0.2566], ["H", 0.3333, 0.0, 0.2566], ["H", 0.1667, 0.1667, 0.2566], ["H", 0.3333, 0.5, 0.2566], ["H", 0.5, 0.8333, 0.2566], ["H", 0.5, 0.3333, 0.2566], ["H", 0.6667, 0.6667, 0.2566], ["H", 0.8333, 0.0, 0.2566], ["H", 0.6667, 0.1667, 0.2566], ["H", 0.8333, 0.5, 0.2566], ["H", 0.0, 0.8333, 0.2566], ["H", 0.0, 0.3333, 0.2566], ["Pr", 0.4969, 0.166, 0.8601], ["O", 0.7871, 0.0494, 0.6882], ["O", 0.3597, 0.1982, 0.6329], ["O", 0.1734, 0.8491, 0.6331], ["Pr", 0.5796, 0.7764, 0.9354], ["O", 0.0858, 0.907, 0.811], ["O", 0.5076, 0.4977, 0.6354], ["Pr", 0.4111, 0.5761, 0.7926], ["O", 0.5204, 0.5729, 0.9022], ["O", 0.8304, 0.1721, 0.6321], ["O", 0.9713, 0.2888, 0.8376], ["O", 0.7544, 0.0086, 0.9116], ["Pr", 0.6546, 0.3939, 0.7979], ["O", 0.4084, 0.3177, 0.7602], ["Hf", 0.6509, 0.622, 0.8668], ["O", 0.0485, 0.7202, 0.7497], ["Pr", 0.1961, 0.2787, 0.7347], ["O", 0.2441, 0.6975, 0.6923], ["O", 0.3902, 0.7742, 0.9098], ["O", 0.235, 0.0396, 0.7256], ["Pr", 0.4783, 0.3689, 0.9342], ["O", 0.0988, 0.9485, 0.9152], ["O", 0.3183, 0.2128, 0.8408], ["Pr", 0.9104, 0.4765, 0.8629], ["O", 0.0977, 0.3572, 0.9005], ["O", 0.4897, 0.1318, 0.7923], ["Pr", 0.1948, 0.34, 0.8558], ["O", 0.8157, 0.7264, 0.8993], ["O", 0.6601, 0.8429, 0.6334], ["Pr", 0.3117, 0.733, 0.739], ["O", 0.5199, 0.9999, 0.9619], ["Pr", 0.5938, 0.5529, 0.7284], ["O", 0.7807, 0.1167, 0.7918], ["Pr", 0.2481, 0.1314, 0.7954], ["O", 0.0066, 0.3916, 0.684], ["O", 0.3652, 0.5484, 0.7391], ["Pr", 0.3368, 0.5285, 0.6703], ["O", 0.953, 0.2589, 0.7466], ["Hf", 0.9768, 0.3113, 0.793], ["O", 0.4952, 0.1815, 0.9103], ["Pr", 0.0501, 0.6372, 0.6599], ["O", 0.0214, 0.6408, 0.9075], ["Pr", 0.7842, 0.7784, 0.6687], ["O", 0.6424, 0.589, 0.7834], ["Pr", 0.0901, 0.6849, 0.8025], ["O", 0.5289, 0.974, 0.7446], ["O", 0.5603, 0.9873, 0.8382], ["Pr", 0.4887, 0.1704, 0.7339], ["O", 0.3539, 0.6804, 0.9653], ["O", 0.747, 0.8234, 0.8465], ["Hf", 0.9646, 0.2038, 0.6655], ["O", 0.3551, 0.7852, 0.7954], ["O", 0.1537, 0.596, 0.8446], ["Pr", 0.9342, 0.4566, 0.7308], ["O", 0.854, 0.159, 0.9647], ["O", 0.639, 0.4341, 0.8556], ["O", 0.5515, 0.7121, 0.6896], ["O", 0.6511, 0.3367, 0.9633], ["Pr", 0.8241, 0.8135, 0.8006], ["Hf", 0.5519, 0.3527, 0.6631], ["Pr", 0.7203, 0.2058, 0.9311], ["O", 0.4056, 0.3654, 0.6937], ["O", 0.623, 0.8311, 0.7807], ["O", 0.2961, 0.934, 0.8719], ["O", 0.1752, 0.3183, 0.7968], ["O", 0.0225, 0.8173, 0.688], ["O", 0.4945, 0.0093, 0.6305], ["Pr", 0.7837, 0.0067, 0.7401], ["O", 0.5116, 0.5395, 0.9661], ["Hf", 0.0275, 0.8741, 0.731], ["Hf", 0.5548, 0.9767, 0.7937], ["O", 0.7466, 0.2463, 0.8794], ["O", 0.1482, 0.3323, 0.6353], ["Pr", 0.5481, 0.9332, 0.6688], ["O", 0.4592, 0.5838, 0.8426], ["O", 0.3248, 0.1587, 0.9621], ["O", 0.8097, 0.7972, 0.7257], ["O", 0.7093, 0.5134, 0.6867], ["Hf", 0.9555, 0.7523, 0.9323], ["Pr", 0.377, 0.7665, 0.86], ["O", 0.9706, 0.9588, 0.9643], ["O", 0.8565, 0.669, 0.633], ["Pr", 0.2139, 0.0474, 0.6693], ["Pr", 0.321, 0.9528, 0.9271], ["O", 0.8858, 0.6629, 0.8362], ["O", 0.708, 0.3884, 0.7468], ["O", 0.9959, 0.0107, 0.6359], ["O", 0.0081, 0.0161, 0.7595], ["O", 0.6786, 0.3459, 0.6318], ["O", 0.1135, 0.5189, 0.7692], ["O", 0.0862, 0.1529, 0.6918], ["O", 0.8842, 0.4351, 0.8031], ["Pr", 0.8004, 0.0686, 0.8606], ["Pr", 0.0181, 0.127, 0.9278], ["O", 0.1395, 0.8056, 0.963], ["O", 0.4995, 0.1618, 0.6836], ["O", 0.8151, 0.6567, 0.9648], ["O", 0.9783, 0.4793, 0.9642], ["Pr", 0.0522, 0.8938, 0.8646], ["Pr", 0.1642, 0.5449, 0.9323], ["O", 0.3238, 0.6738, 0.6338], ["O", 0.1739, 0.3386, 0.9623], ["O", 0.0307, 0.0962, 0.8717]]}, "structure_after_r2scan": {"lattice_angstrom": [[9.228, 5.328, 0.0], [-9.228, 5.328, 0.0], [0.0, 0.0, 45.878]], "sites_fractional": [["Si", 0.9995, 0.5003, 0.5885], ["Si", 0.1709, 0.8465, 0.5975], ["Si", 0.9989, 0.0022, 0.6001], ["Si", 0.1663, 0.3343, 0.6005], ["Si", 0.3332, 0.6688, 0.5991], ["Si", 0.3399, 0.1748, 0.5974], ["Si", 0.5037, 0.5021, 0.5995], ["Si", 0.666, 0.8367, 0.599], ["Si", 0.4994, 0.0032, 0.5961], ["Si", 0.6681, 0.3329, 0.5966], ["Si", 0.842, 0.6696, 0.5981], ["Si", 0.8294, 0.1663, 0.5975], ["C", 0.1671, 0.6718, 0.5846], ["C", 0.3351, 0.0064, 0.5827], ["C", 0.1671, 0.1693, 0.5855], ["C", 0.3338, 0.5012, 0.5859], ["C", 0.4985, 0.8331, 0.584], ["C", 0.5042, 0.339, 0.5833], ["C", 0.6706, 0.6693, 0.5856], ["C", 0.8336, 0.0017, 0.5846], ["C", 0.6678, 0.1683, 0.5827], ["C", 0.8335, 0.501, 0.5825], ["C", 0.0019, 0.8385, 0.5839], ["C", 0.0011, 0.3332, 0.584], ["Si", 0.1674, 0.6683, 0.5419], ["Si", 0.3332, 0.0017, 0.5423], ["Si", 0.1666, 0.1669, 0.5436], ["Si", 0.3341, 0.4997, 0.5437], ["Si", 0.5001, 0.8326, 0.543], ["Si", 0.5003, 0.3341, 0.5426], ["Si", 0.6674, 0.6674, 0.5436], ["Si", 0.833, 0.9995, 0.5433], ["Si", 0.6664, 0.1663, 0.5423], ["Si", 0.8323, 0.5, 0.5413], ["Si", 0.0002, 0.8355, 0.543], ["Si", 0.0002, 0.3321, 0.5419], ["C", 0.1667, 0.5, 0.5288], ["C", 0.3333, 0.8333, 0.5288], ["C", 0.1667, 1.0, 0.5288], ["C", 0.3333, 0.3333, 0.5288], ["C", 0.5, 0.6667, 0.5288], ["C", 0.5, 0.1667, 0.5288], ["C", 0.6667, 0.5, 0.5288], ["C", 0.8333, 0.8333, 0.5288], ["C", 0.6667, 1.0, 0.5288], ["C", 0.8333, 0.3333, 0.5288], ["C", 0.0, 0.6667, 0.5288], ["C", 0.0, 0.1667, 0.5288], ["Si", 0.1667, 0.5, 0.4876], ["Si", 0.3333, 0.8333, 0.4876], ["Si", 0.1667, 1.0, 0.4876], ["Si", 0.3333, 0.3333, 0.4876], ["Si", 0.5, 0.6667, 0.4876], ["Si", 0.5, 0.1667, 0.4876], ["Si", 0.6667, 0.5, 0.4876], ["Si", 0.8333, 0.8333, 0.4876], ["Si", 0.6667, 1.0, 0.4876], ["Si", 0.8333, 0.3333, 0.4876], ["Si", 0.0, 0.6667, 0.4876], ["Si", 0.0, 0.1667, 0.4876], ["C", 0.1667, 0.6667, 0.4738], ["C", 0.3333, 0.0, 0.4738], ["C", 0.1667, 0.1667, 0.4738], ["C", 0.3333, 0.5, 0.4738], ["C", 0.5, 0.8333, 0.4738], ["C", 0.5, 0.3333, 0.4738], ["C", 0.6667, 0.6667, 0.4738], ["C", 0.8333, 0.0, 0.4738], ["C", 0.6667, 0.1667, 0.4738], ["C", 0.8333, 0.5, 0.4738], ["C", 0.0, 0.8333, 0.4738], ["C", 0.0, 0.3333, 0.4738], ["Si", 0.1667, 0.6667, 0.4327], ["Si", 0.3333, 0.0, 0.4327], ["Si", 0.1667, 0.1667, 0.4327], ["Si", 0.3333, 0.5, 0.4327], ["Si", 0.5, 0.8333, 0.4327], ["Si", 0.5, 0.3333, 0.4327], ["Si", 0.6667, 0.6667, 0.4327], ["Si", 0.8333, 0.0, 0.4327], ["Si", 0.6667, 0.1667, 0.4327], ["Si", 0.8333, 0.5, 0.4327], ["Si", 0.0, 0.8333, 0.4327], ["Si", 0.0, 0.3333, 0.4327], ["C", 1.0, 0.5, 0.4191], ["C", 0.1667, 0.8333, 0.4191], ["C", 0.0, 0.0, 0.4191], ["C", 0.1667, 0.3333, 0.4191], ["C", 0.3333, 0.6667, 0.4191], ["C", 0.3333, 0.1667, 0.4191], ["C", 0.5, 0.5, 0.4191], ["C", 0.6667, 0.8333, 0.4191], ["C", 0.5, 1.0, 0.4191], ["C", 0.6667, 0.3333, 0.4191], ["C", 0.8333, 0.6667, 0.4191], ["C", 0.8333, 0.1667, 0.4191], ["Si", 1.0, 0.5, 0.3778], ["Si", 0.1667, 0.8333, 0.3778], ["Si", 0.0, 0.0, 0.3778], ["Si", 0.1667, 0.3333, 0.3778], ["Si", 0.3333, 0.6667, 0.3778], ["Si", 0.3333, 0.1667, 0.3778], ["Si", 0.5, 0.5, 0.3778], ["Si", 0.6667, 0.8333, 0.3778], ["Si", 0.5, 1.0, 0.3778], ["Si", 0.6667, 0.3333, 0.3778], ["Si", 0.8333, 0.6667, 0.3778], ["Si", 0.8333, 0.1667, 0.3778], ["C", 0.1667, 0.6667, 0.3641], ["C", 0.3333, 0.0, 0.3641], ["C", 0.1667, 0.1667, 0.3641], ["C", 0.3333, 0.5, 0.3641], ["C", 0.5, 0.8333, 0.3641], ["C", 0.5, 0.3333, 0.3641], ["C", 0.6667, 0.6667, 0.3641], ["C", 0.8333, 0.0, 0.3641], ["C", 0.6667, 0.1667, 0.3641], ["C", 0.8333, 0.5, 0.3641], ["C", 0.0, 0.8333, 0.3641], ["C", 0.0, 0.3333, 0.3641], ["H", 0.1667, 0.6667, 0.3407], ["H", 0.3333, 0.0, 0.3407], ["H", 0.1667, 0.1667, 0.3407], ["H", 0.3333, 0.5, 0.3407], ["H", 0.5, 0.8333, 0.3407], ["H", 0.5, 0.3333, 0.3407], ["H", 0.6667, 0.6667, 0.3407], ["H", 0.8333, 0.0, 0.3407], ["H", 0.6667, 0.1667, 0.3407], ["H", 0.8333, 0.5, 0.3407], ["H", 0.0, 0.8333, 0.3407], ["H", 0.0, 0.3333, 0.3407], ["Si", 0.9944, 0.4951, 0.9989], ["Si", 0.1583, 0.8224, 0.9984], ["Si", 0.9967, 0.9921, 0.0005], ["Si", 0.1647, 0.3288, 0.9992], ["Si", 0.3309, 0.6627, 0.0008], ["Si", 0.3256, 0.1589, 0.998], ["Si", 0.4958, 0.5017, 0.9998], ["Si", 0.6675, 0.8337, 0.0095], ["Si", 0.5011, 0.9995, 0.9976], ["Si", 0.6607, 0.3345, 0.9977], ["Si", 0.8315, 0.6644, 0.999], ["Si", 0.8362, 0.1683, 0.9989], ["C", 0.1635, 0.6618, 0.0135], ["C", 0.3305, 0.9936, 0.0114], ["C", 0.163, 0.1617, 0.0134], ["C", 0.33, 0.497, 0.0142], ["C", 0.4989, 0.8331, 0.0137], ["C", 0.4939, 0.3312, 0.0123], ["C", 0.6659, 0.665, 0.014], ["C", 0.8335, 0.0012, 0.0145], ["C", 0.666, 0.1671, 0.0117], ["C", 0.8288, 0.4976, 0.0129], ["C", 0.9973, 0.8277, 0.0139], ["C", 0.9996, 0.3318, 0.0135], ["Si", 0.1653, 0.6651, 0.0544], ["Si", 0.3327, 0.9991, 0.0536], ["Si", 0.1666, 0.1659, 0.0544], ["Si", 0.3316, 0.4983, 0.0548], ["Si", 0.4991, 0.8338, 0.0558], ["Si", 0.4981, 0.3324, 0.0539], ["Si", 0.6669, 0.6655, 0.0559], ["Si", 0.8343, 0.0015, 0.0559], ["Si", 0.6666, 0.1677, 0.0537], ["Si", 0.8328, 0.4995, 0.0541], ["Si", 0.0003, 0.8319, 0.0546], ["Si", 0.9999, 0.3334, 0.0543], ["C", 0.1667, 0.5, 0.0685], ["C", 0.3333, 0.8333, 0.0685], ["C", 0.1667, 1.0, 0.0685], ["C", 0.3333, 0.3333, 0.0685], ["C", 0.5, 0.6667, 0.0685], ["C", 0.5, 0.1667, 0.0685], ["C", 0.6667, 0.5, 0.0685], ["C", 0.8333, 0.8333, 0.0685], ["C", 0.6667, 1.0, 0.0685], ["C", 0.8333, 0.3333, 0.0685], ["C", 0.0, 0.6667, 0.0685], ["C", 0.0, 0.1667, 0.0685], ["Si", 0.1667, 0.5, 0.1098], ["Si", 0.3333, 0.8333, 0.1098], ["Si", 0.1667, 1.0, 0.1098], ["Si", 0.3333, 0.3333, 0.1098], ["Si", 0.5, 0.6667, 0.1098], ["Si", 0.5, 0.1667, 0.1098], ["Si", 0.6667, 0.5, 0.1098], ["Si", 0.8333, 0.8333, 0.1098], ["Si", 0.6667, 1.0, 0.1098], ["Si", 0.8333, 0.3333, 0.1098], ["Si", 0.0, 0.6667, 0.1098], ["Si", 0.0, 0.1667, 0.1098], ["C", 0.1667, 0.6667, 0.1235], ["C", 0.3333, 0.0, 0.1235], ["C", 0.1667, 0.1667, 0.1235], ["C", 0.3333, 0.5, 0.1235], ["C", 0.5, 0.8333, 0.1235], ["C", 0.5, 0.3333, 0.1235], ["C", 0.6667, 0.6667, 0.1235], ["C", 0.8333, 0.0, 0.1235], ["C", 0.6667, 0.1667, 0.1235], ["C", 0.8333, 0.5, 0.1235], ["C", 0.0, 0.8333, 0.1235], ["C", 0.0, 0.3333, 0.1235], ["Si", 0.1667, 0.6667, 0.1647], ["Si", 0.3333, 0.0, 0.1647], ["Si", 0.1667, 0.1667, 0.1647], ["Si", 0.3333, 0.5, 0.1647], ["Si", 0.5, 0.8333, 0.1647], ["Si", 0.5, 0.3333, 0.1647], ["Si", 0.6667, 0.6667, 0.1647], ["Si", 0.8333, 0.0, 0.1647], ["Si", 0.6667, 0.1667, 0.1647], ["Si", 0.8333, 0.5, 0.1647], ["Si", 0.0, 0.8333, 0.1647], ["Si", 0.0, 0.3333, 0.1647], ["C", 1.0, 0.5, 0.1782], ["C", 0.1667, 0.8333, 0.1782], ["C", 0.0, 0.0, 0.1782], ["C", 0.1667, 0.3333, 0.1782], ["C", 0.3333, 0.6667, 0.1782], ["C", 0.3333, 0.1667, 0.1782], ["C", 0.5, 0.5, 0.1782], ["C", 0.6667, 0.8333, 0.1782], ["C", 0.5, 1.0, 0.1782], ["C", 0.6667, 0.3333, 0.1782], ["C", 0.8333, 0.6667, 0.1782], ["C", 0.8333, 0.1667, 0.1782], ["Si", 1.0, 0.5, 0.2195], ["Si", 0.1667, 0.8333, 0.2195], ["Si", 0.0, 0.0, 0.2195], ["Si", 0.1667, 0.3333, 0.2195], ["Si", 0.3333, 0.6667, 0.2195], ["Si", 0.3333, 0.1667, 0.2195], ["Si", 0.5, 0.5, 0.2195], ["Si", 0.6667, 0.8333, 0.2195], ["Si", 0.5, 1.0, 0.2195], ["Si", 0.6667, 0.3333, 0.2195], ["Si", 0.8333, 0.6667, 0.2195], ["Si", 0.8333, 0.1667, 0.2195], ["C", 0.1667, 0.6667, 0.2333], ["C", 0.3333, 0.0, 0.2333], ["C", 0.1667, 0.1667, 0.2333], ["C", 0.3333, 0.5, 0.2333], ["C", 0.5, 0.8333, 0.2333], ["C", 0.5, 0.3333, 0.2333], ["C", 0.6667, 0.6667, 0.2333], ["C", 0.8333, 0.0, 0.2333], ["C", 0.6667, 0.1667, 0.2333], ["C", 0.8333, 0.5, 0.2333], ["C", 0.0, 0.8333, 0.2333], ["C", 0.0, 0.3333, 0.2333], ["H", 0.1667, 0.6667, 0.2566], ["H", 0.3333, 0.0, 0.2566], ["H", 0.1667, 0.1667, 0.2566], ["H", 0.3333, 0.5, 0.2566], ["H", 0.5, 0.8333, 0.2566], ["H", 0.5, 0.3333, 0.2566], ["H", 0.6667, 0.6667, 0.2566], ["H", 0.8333, 0.0, 0.2566], ["H", 0.6667, 0.1667, 0.2566], ["H", 0.8333, 0.5, 0.2566], ["H", 0.0, 0.8333, 0.2566], ["H", 0.0, 0.3333, 0.2566], ["Pr", 0.4837, 0.1419, 0.8591], ["O", 0.7795, 0.0742, 0.691], ["O", 0.36, 0.1967, 0.6327], ["O", 0.18, 0.8596, 0.6328], ["Pr", 0.5657, 0.7631, 0.9351], ["O", 0.0733, 0.8743, 0.8111], ["O", 0.5046, 0.4962, 0.6358], ["Pr", 0.3896, 0.5516, 0.7913], ["O", 0.5417, 0.5831, 0.9022], ["O", 0.835, 0.1759, 0.6327], ["O", 0.9579, 0.2671, 0.8392], ["O", 0.7427, 0.9891, 0.9131], ["Pr", 0.6624, 0.3902, 0.7956], ["O", 0.4007, 0.2975, 0.7613], ["Hf", 0.635, 0.596, 0.8644], ["O", 0.0526, 0.7031, 0.7477], ["Pr", 0.1964, 0.2669, 0.7337], ["O", 0.2889, 0.7443, 0.6913], ["O", 0.3772, 0.7513, 0.9097], ["O", 0.2282, 0.037, 0.7257], ["Pr", 0.4231, 0.347, 0.9318], ["O", 0.0653, 0.8932, 0.9151], ["O", 0.2703, 0.1497, 0.8439], ["Pr", 0.8862, 0.4725, 0.8644], ["O", 0.1986, 0.3439, 0.9059], ["O", 0.491, 0.1212, 0.798], ["Pr", 0.1865, 0.3103, 0.8559], ["O", 0.827, 0.6454, 0.8902], ["O", 0.66, 0.8383, 0.6345], ["Pr", 0.3389, 0.7271, 0.7385], ["O", 0.5102, 0.9906, 0.9616], ["Pr", 0.5934, 0.5459, 0.7278], ["O", 0.7803, 0.0614, 0.7958], ["Pr", 0.24, 0.1041, 0.7949], ["O", 0.0305, 0.4097, 0.686], ["O", 0.359, 0.524, 0.7318], ["Pr", 0.3472, 0.5292, 0.6716], ["O", 0.9538, 0.2338, 0.7487], ["Hf", 0.9624, 0.2608, 0.7948], ["O", 0.4708, 0.1721, 0.9096], ["Pr", 0.0856, 0.6583, 0.661], ["O", 0.0246, 0.5807, 0.9073], ["Pr", 0.786, 0.7641, 0.6675], ["O", 0.6248, 0.5723, 0.7813], ["Pr", 0.083, 0.6561, 0.8003], ["O", 0.5317, 0.9795, 0.7474], ["O", 0.5513, 0.9633, 0.8402], ["Pr", 0.4858, 0.1634, 0.7325], ["O", 0.3493, 0.676, 0.9658], ["O", 0.7501, 0.8007, 0.8467], ["Hf", 0.9621, 0.213, 0.6673], ["O", 0.3517, 0.7736, 0.7997], ["O", 0.125, 0.5775, 0.8447], ["Pr", 0.9388, 0.4389, 0.7354], ["O", 0.8487, 0.1638, 0.9636], ["O", 0.6108, 0.4035, 0.8514], ["O", 0.5603, 0.7211, 0.6919], ["O", 0.6461, 0.335, 0.9622], ["Pr", 0.8129, 0.7925, 0.7983], ["Hf", 0.5459, 0.343, 0.6619], ["Pr", 0.692, 0.1894, 0.9316], ["O", 0.3892, 0.3412, 0.692], ["O", 0.5901, 0.7987, 0.7746], ["O", 0.2843, 0.9129, 0.8736], ["O", 0.1684, 0.2883, 0.7983], ["O", 0.0288, 0.8134, 0.6874], ["O", 0.4953, 0.0093, 0.6304], ["Pr", 0.7772, 0.9864, 0.7387], ["O", 0.5052, 0.53, 0.9647], ["Hf", 0.0289, 0.8596, 0.7305], ["Hf", 0.5478, 0.9569, 0.7948], ["O", 0.7369, 0.2322, 0.8808], ["O", 0.1483, 0.332, 0.6363], ["Pr", 0.5459, 0.932, 0.6694], ["O", 0.4346, 0.5568, 0.8424], ["O", 0.3142, 0.1463, 0.9624], ["O", 0.8127, 0.7869, 0.7245], ["O", 0.6938, 0.5146, 0.6844], ["Hf", 0.949, 0.6915, 0.9296], ["Pr", 0.3541, 0.7417, 0.8592], ["O", 0.9728, 0.9706, 0.9664], ["O", 0.8673, 0.6609, 0.6327], ["Pr", 0.2076, 0.0521, 0.6689], ["Pr", 0.3075, 0.9377, 0.9269], ["O", 0.8506, 0.601, 0.8223], ["O", 0.7008, 0.3826, 0.743], ["O", 0.9954, 0.0011, 0.6361], ["O", 0.999, 0.9877, 0.7616], ["O", 0.6791, 0.344, 0.6315], ["O", 0.1604, 0.5262, 0.7679], ["O", 0.0674, 0.1396, 0.692], ["O", 0.8875, 0.3978, 0.7895], ["Pr", 0.7843, 0.0469, 0.862], ["Pr", 0.0026, 0.1081, 0.9288], ["O", 0.1362, 0.7965, 0.9628], ["O", 0.4969, 0.1528, 0.6831], ["O", 0.8194, 0.6627, 0.9634], ["O", 0.9874, 0.4912, 0.9636], ["Pr", 0.0593, 0.8999, 0.8632], ["Pr", 0.1765, 0.5205, 0.9333], ["O", 0.3118, 0.6645, 0.6345], ["O", 0.1707, 0.3273, 0.9637], ["O", 0.0109, 0.0793, 0.8756]]}, "definitions": "The barrier for holes is the channel's valence edge less the insulator's, and that for electrons is the insulator's conduction edge less the channel's. By our own rule, the glass's valence edge passes over one filled level for every 20 anions, which in oxides usually puts it 0.2 to 0.7 eV under the highest, and with nitrogen can put it further. Its conduction edge passes over up to as many empty levels that are spread over fewer than ten atoms.", "notes_on_the_results": {"caveats": ["Half or more of this design's stacks partly crystallised, so its mean barriers aren't those of a wholly amorphous insulator."]}, "run_times": ["r²SCAN and HSE06 on the channel's crystal in our DFT code (8 atoms): 8 s on 16 vCPUs (Intel Xeon).", "melt, quench and vibrations of the glass with PET-MAD, 6 runs (91 atoms): 1,453 to 1,594 s each on 4 vCPUs (AMD EPYC).", "r²SCAN relaxation of the glass in our DFT code, 6 runs (91 atoms): 273 to 526 s each on 16 vCPUs (AMD EPYC, Intel Xeon).", "levels of the glass in our DFT code, once with HSE06 and twice with dielectric-dependent PBE0, 6 runs (91 atoms): 202 to 621 s each on 16 vCPUs (AMD EPYC, Intel Xeon).", "melt and quench of the insulator on the channel with PET-MAD, 10 runs (271 atoms): 1,224 to 1,669 s each on 16 vCPUs (AMD EPYC).", "r²SCAN relaxation of the stack in our DFT code, 10 runs (367 atoms): 248 to 739 s each on 16 vCPUs (AMD EPYC, Intel Xeon)."]}